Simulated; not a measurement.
{"formula": "Mn2SiO4", "space_group": "Pnma", "property": "the elastic constants, and the bulk, shear and Young's moduli", "method": {"name": "small strains, starting from the crystal as relaxed in PBEsol", "program": "our DFT code", "run_in": "PBEsol", "as_run": ["Our DFT code strained the relaxed crystal, in PBEsol."], "in_general": "The cell is strained slightly along each independent direction, its atoms are relaxed, and the elastic constants are read from the stresses, in the ground state's own method and magnetic order. The moduli are Hill's means for a dense polycrystal at 0 K. They say how a perfect crystal gives at first, and nothing of when it yields or breaks. Our DFT code, VASP or ABINIT gives the forces and stresses, and our own scripts fit the constants to them. Outside our DFT code they also relax the atoms, and they correct VASP's stress for its cutoff."}, "notes": ["Our DFT code strained the relaxed crystal, in PBEsol."], "structure": {"cell": {"a": 10.439, "b": 6.209, "c": 4.876}, "sites": [["Mn", "4a", 0, 0, 0], ["Mn", "4c", 0.2171, 0.25, 0.4814], ["Si", "4c", 0.4029, 0.25, 0.9261], ["O", "4c", 0.0495, 0.25, 0.7121], ["O", "4c", 0.4055, 0.25, 0.2601], ["O", "8d", 0.165, 0.5379, 0.2832]], "relaxed_in": "PBEsol", "starting_structure": "a measured one from the Crystallography Open Database"}, "values": {"bulk_modulus_in_GPa": 125, "shear_modulus_in_GPa": 43, "Young's_modulus_in_GPa": 115}, "notes_on_the_results": {"notes": ["Elastic constants in GPa (atoms relaxed under strains of about 1%, x along a and y in the plane of a and b): C₁₁ = 153, C₁₂ = 91.6, C₁₃ = 86.0, C₂₂ = 206, C₂₃ = 99.0, C₃₃ = 241, C₄₄ = 39.6, C₅₅ = 43.8, C₆₆ = 29.7.", "A polycrystal, by Hill's mean: bulk modulus 125 GPa, shear modulus 42.7 GPa, Young's modulus 115 GPa, Poisson's ratio 0.35."]}, "run_times": {"this_calculation": ["Our DFT code, PBEsol relaxation in a fixed cell for the elastic constants, 7 runs (28 atoms, 72 k-points, spin-polarised): from 12 s (1 step) to 3.6 min (6 steps) on 16 vCPUs, summing to 12 min."]}}